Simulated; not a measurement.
{"formula": "Rb2VSe2S", "space_group": "C2/m", "property": "relaxed structure and formation energy", "method": {"name": "r²SCAN+rVV10", "program": "dft"}, "notes": ["A learned potential took the relaxation's first steps, and DFT finished it. No distortion of lower symmetry was looked for, except any that an order of spins or orbitals brings, so the crystal may be unstable against one.", "The hull is built from a list of measured and predicted phases of these elements, in the same method. Most of those were relaxed by a learned potential and then loosely by DFT, which in a few left the potential's cell as it was.", "In our tests the cohesive energies of 22 transition metals missed by 0.4 eV per atom on average, and a compound carries its elements' errors in proportion.", "A label such as Rb1 counts that element's sites, in the structure's order.", "The formation energy is relative to bcc Rb, bcc V, trigonal Se and orthorhombic S₈."], "caution": "Some of these results are doubtful; see the notes after them.", "structure": {"cell": {"a": 13.626, "b": 7.042, "c": 9.842, "beta": 126.2}, "sites": [["Rb", "4i", 0.0835, 0, 0.3522], ["Rb", "4i", 0.2878, 0, 0.1796], ["V", "4i", 0.3971, 0, 0.839], ["Se", "4i", 0.2057, 0, 0.7724], ["Se", "4i", 0.3974, 0, 0.6082], ["S", "4g", 0, 0.2498, 0]], "relaxed_in": "r²SCAN+rVV10", "before_relaxation": {"source": "a calculated one from the Open Quantum Materials Database", "space_group": "P-1", "cell": {"a": 7.163, "b": 7.683, "c": 8.708, "alpha": 75.21, "beta": 68.29, "gamma": 66.97}, "sites": [["Rb", "2i", 0.0856, 0.1865, 0.1515], ["Rb", "2i", 0.3339, 0.5776, 0.3074], ["V", "2i", 0.3871, 0.048, 0.658], ["Se", "2i", 0.18, 0.3526, 0.7191], ["Se", "2i", 0.3883, 0.8293, 0.8926], ["S", "2i", 0.2801, 0.9587, 0.4881]]}}, "values": {"formation_energy_eV_per_atom": -1.305, "energy_above_hull_meV_per_atom": 5, "cohesive_energy_eV_per_atom": 3.82, "band_gap_eV": 0.85, "gap_is_direct": false, "least_direct_gap_eV": 0.99, "density_g_per_cm3": 3.59, "volume_Å3_per_atom": 31.75, "magnetic_order": "none", "dimensions_of_bonding": 3, "is_polar": false, "nearest_neighbours_Å": {"V–S": 2.23, "V–Se": 2.27, "Rb–Se": 3.37}, "neighbours": {"Rb1": "5 Se at 3.37 to 3.54 Å and 2 S at 3.43 Å", "Rb2": "5 Se (1 at 3.47, 1 at 3.49 and 3 at 3.55 Å) and 2 S at 3.66 Å", "V": "2 S at 2.23 Å, 2 Se at 2.27 and 2.28 Å and 1 V at 2.72 Å [VS₂Se₂ tetrahedron, angles 105 to 113°]", "Se1": "1 V at 2.28 Å and 5 Rb at 3.37 to 3.55 Å", "Se2": "1 V at 2.27 Å and 5 Rb at 3.45 to 3.55 Å", "S": "2 V at 2.23 Å (75° apart) and 4 Rb (2 at 3.43 and 2 at 3.66 Å)"}, "lowest_mixture_of_other_formulas": [{"formula": "Rb3VSe4", "space_group": "Pnma", "share_of_atoms": 0.667, "formation_energy_eV_per_atom": -1.274, "structure_is_from": "Alexandria"}, {"formula": "Rb3VS4", "space_group": "Pnma", "share_of_atoms": 0.222, "formation_energy_eV_per_atom": -1.405, "structure_is_from": "the Materials Project"}, {"formula": "VS", "space_group": "P6_3/mmc", "share_of_atoms": 0.111, "formation_energy_eV_per_atom": -1.338, "structure_is_from": "the Materials Project"}], "energy_above_that_mixture_meV_per_atom": 5}, "notes_on_the_results": {"notes": ["The crystal's relaxation began in space group P-1 with 12 atoms in the primitive cell, and ended within 0.03 Å of the higher symmetry of space group C2/m.", "Through its 2 Se and 2 S, V shares an edge with 1 V. That count leaves out Rb.", "Another structure of this formula, one from OQMD in space group P-1, lies 1 meV per atom above the crystal, which counts as a tie, and has nearly the same volume.", "No lower state came from starting with parallel or opposed spins.", "The band gap is indirect, from the zone-boundary point k = (0.5, 0.5, −0.5) to Γ. The least direct gap lies at a point near k = (0.02, 0.44, −0.01). Here k is in the reciprocal axes of the conventional cell.", "At its size, the gap in r²SCAN+rVV10 is typically 20 to 40% too narrow, by our tests, and can be under half the real one."], "on_the_method": {"known_error": "On compounds with a large volume per atom in our tests, it missed measured formation enthalpies by 0.06 eV per atom and volumes by 1.7% on average. Its competing phases and elements may have used any of our builds. Put on one zero, their energies agreed within 0.13 meV per atom in nine of ten, but about one magnetic run in fifty ended in another state."}}, "run_times": {"relaxation_and_ground_state": ["The learned potential PET-OMat, first guess at the structure, which DFT may not use (12 atoms): 7 s on 4 vCPUs (AMD EPYC).", "r²SCAN+rVV10 single point, 5 runs (12 atoms): from 5 s (48 k-points, light settings) to 16 s (144 k-points) on 16 vCPUs, summing to 57 s.", "r²SCAN+rVV10 relaxation, 4 runs (12 atoms): from 11 s (48 k-points, 4 steps) to 64 s (48 k-points, spin-polarised, 9 steps) on 16 vCPUs, summing to 1.9 min.", "r²SCAN+rVV10 single point with band energies, 3 runs (12 atoms, 80 k-points): from 9 s (bands at 15 k-points) to 23 s (bands at 202 k-points) on 16 vCPUs (Intel Xeon), summing to 44 s.", "Together these used 59 vCPU-minutes."]}}